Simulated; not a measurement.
{"material": "amorphous Ge₃₁Se₅₃Te₁₆", "family": "infrared chalcogenide glasses", "design": {"base": "Se", "second": "Te", "second_percent": 16, "third": "Ge", "third_percent": 31, "fourth": null, "fourth_percent": 0}, "nominal_atomic_percent": {"Ge": 31.0, "Se": 53.0, "Te": 16.0}, "method": "One cell of this glass, which learned potentials quenched from the melt and DFT then relaxed. One cell's values scatter about the glass's. The melts were cooled under a load, which was chosen to bring six trial glasses near their measured densities. So fast a quench leaves more disorder than a real glass has, and the composition may really crystallise or unmix. VASP then calculated the cells in r²SCAN+rVV10 at one k-point, without spin. A cell counts as relaxed if no force is over 0.15 eV/Å. A learned potential proposes how the ions follow a strain or a field, and directions in which it slides are pinned. That can leave one cell's modulus a fifth too high. The moduli are Voigt's averages, an upper bound. Neighbours are counted within 0.4 Å of the sum of their covalent radii but not across four-membered rings, and their means are over the atoms. The mean bond length averages each kind of bond's median. The formation energy is from the elements' crystals and molecules, whose runs had their own cutoff and k-meshes, with no correction. The electrons' responses are plain r²SCAN's. The spectrum is of independent electrons on a finer mesh, with the empty bands raised by HSE06's shift. Tauc's line is fitted where α is 100,000 to 400,000 per cm. The index is at 1550 nm, from that spectrum alone. The index leaves out the defects' absorption, below the Tauc gap or under 0.25 eV in r²SCAN. A nearly gapless cell's index can be a fifth from the others'.", "check_against_measurements": {"summary": "Against measurements on chalcogenide films and glasses, this method's mean error, and its root-mean-square error in a change, were: density 3% low and 4% (32 cases, and 1 with no value); Young's modulus 14% low and 20% (32 cases); index 7% high and 11% (18 cases); dielectric constant κ 4% high and 24% (8 cases, and 2 with no value); Tauc gap 22% low and 29% (27 cases). Over amorphous materials of all sorts, they were 1% high and 2% for 50 bond lengths, and 1% high and 13% for 53 coordination numbers. Between like materials the Tauc gap did no better than predicting no change. There were too few cases to judge dielectric constant κ. No formation energy or thermal conductivity was compared.", "properties": {"density": {"bar": "met", "least_change_taken_as_resolved": "10%"}, "Young's modulus": {"bar": "missed, with an error in a change of 20%, against a bar of 13% and 44% for predicting no change", "least_change_taken_as_resolved": "22%"}, "refractive index": {"bar": "missed, with an error in a change of 11%, against a bar of 3.5% and 22% for predicting no change", "least_change_taken_as_resolved": "13%"}, "mean bond length": {"bar": "missed, with an error in a change of 2.7% among films, against a bar of 2% and 22% for predicting no change", "least_change_taken_as_resolved": "4%"}, "mean coordination number": {"bar": "missed, with an error in a change of 13% (15% among films), against a bar of 10% and 69% for predicting no change", "least_change_taken_as_resolved": "17%"}}, "failed": {"Tauc gap, between like materials": "an error in a change of 29%, against a bar of 9% and 24% for predicting no change"}}, "atoms_in_the_cell": {"Ge": 31, "Se": 53, "Te": 16}, "density_g_per_cm3": 4.539, "youngs_modulus_gpa": 21.451, "mean_coordination": 2.66, "mean_bond_length_angstrom": 2.459, "formation_energy_ev_per_atom": -0.13, "bulk_modulus_gpa": 16.254, "shear_modulus_gpa": 8.379, "failures": [], "structure_from_the_learned_potential": {"cubic_cell_side_angstrom": 14.553, "positions_angstrom": {"Ge": [[12.636, 1.236, 8.141], [9.4, 8.806, 0.014], [8.123, 3.671, 3.43], [8.125, 2.235, 6.913], [5.079, 10.814, 8.059], [12.83, 7.759, 14.11], [5.094, 2.614, 1.557], [11.515, 2.28, 1.858], [5.519, 10.975, 2.848], [5.166, 5.312, 4.439], [11.657, 13.377, 12.096], [4.37, 14.404, 8.277], [10.069, 2.116, 13.012], [3.701, 13.646, 0.541], [13.239, 11.741, 4.691], [0.687, 13.646, 13.068], [11.409, 3.691, 5.799], [2.383, 7.554, 9.11], [9.247, 8.917, 8.808], [3.351, 5.479, 14.543], [2.947, 4.586, 7.111], [3.488, 12.552, 5.661], [9.027, 11.247, 3.71], [0.743, 7.269, 12.457], [11.605, 9.5, 6.848], [6.769, 7.253, 13.988], [2.058, 6.36, 5.633], [11.987, 9.011, 2.922], [1.044, 1.729, 8.601], [6.652, 8.127, 10.356], [13.829, 10.836, 11.954]], "Se": [[0.489, 8.38, 10.373], [12.102, 6.986, 1.674], [8.567, 3.423, 11.784], [13.36, 5.909, 12.736], [13.737, 2.272, 2.733], [2.219, 2.379, 6.619], [7.474, 7.413, 8.234], [12.303, 1.534, 5.765], [11.209, 9.142, 13.028], [1.37, 13.99, 0.776], [7.243, 9.619, 13.926], [6.762, 8.957, 2.847], [4.678, 0.359, 2.313], [6.497, 6.261, 11.832], [2.894, 6.312, 12.351], [1.598, 8.259, 6.977], [12.315, 12.109, 10.299], [12.936, 5.363, 6.429], [4.987, 6.883, 1.0], [3.763, 7.197, 4.188], [13.569, 10.789, 6.864], [11.368, 8.048, 4.959], [3.992, 3.514, 3.441], [2.634, 5.158, 9.38], [13.962, 10.276, 2.921], [7.422, 5.855, 3.971], [9.547, 4.143, 7.184], [10.994, 3.665, 14.543], [10.577, 4.025, 3.433], [5.217, 14.118, 5.979], [10.289, 10.387, 1.766], [9.619, 10.778, 7.35], [0.412, 8.817, 14.264], [8.841, 6.544, 0.408], [1.925, 12.71, 3.861], [14.469, 13.744, 4.416], [14.446, 14.255, 8.177], [0.64, 1.296, 12.135], [4.094, 3.226, 14.019], [1.564, 11.945, 11.781], [13.127, 12.714, 13.877], [7.423, 3.16, 1.183], [11.984, 1.212, 11.922], [2.859, 12.091, 7.931], [8.429, 9.64, 10.902], [11.442, 7.995, 8.68], [13.743, 3.108, 9.131], [4.612, 14.499, 13.077], [5.295, 4.856, 6.775], [7.332, 1.874, 4.681], [4.261, 10.486, 4.829], [9.029, 0.089, 7.218], [9.399, 12.837, 12.707]], "Te": [[10.859, 12.827, 4.774], [7.847, 9.503, 5.161], [5.611, 12.258, 12.147], [8.593, 0.222, 14.177], [4.263, 9.301, 10.275], [0.949, 2.748, 0.99], [2.664, 1.238, 10.564], [7.281, 12.931, 2.795], [10.295, 14.534, 2.0], [1.154, 5.547, 1.376], [10.362, 0.674, 9.32], [7.259, 1.314, 10.89], [14.514, 5.636, 4.302], [6.39, 12.882, 9.511], [4.027, 11.057, 0.694], [6.19, 2.63, 8.698]]}}, "structure_relaxed_by_dft": {"cubic_cell_side_angstrom": 14.584, "positions_angstrom": {"Ge": [[12.63, 1.19, 8.053], [9.564, 8.935, 0.075], [8.045, 3.652, 3.424], [8.014, 2.107, 6.88], [5.153, 10.732, 8.304], [13.109, 8.055, 14.173], [5.04, 2.599, 1.581], [11.495, 2.29, 1.685], [5.628, 11.046, 2.874], [4.979, 5.33, 4.47], [11.557, 13.395, 12.255], [4.571, 0.094, 8.471], [9.946, 2.148, 13.061], [3.753, 13.724, 0.492], [13.341, 11.869, 4.726], [0.639, 13.747, 13.149], [11.224, 3.566, 5.716], [2.54, 7.562, 8.666], [9.471, 8.882, 8.834], [3.394, 5.483, 0.001], [2.811, 4.456, 7.16], [3.522, 12.427, 5.948], [9.156, 11.278, 3.758], [1.044, 7.624, 12.329], [11.811, 9.532, 6.821], [6.915, 7.354, 14.152], [1.721, 6.04, 5.591], [12.163, 9.133, 2.918], [1.052, 1.565, 8.658], [6.954, 8.247, 10.591], [13.767, 10.932, 12.024]], "Se": [[0.887, 8.719, 10.276], [12.401, 7.131, 1.658], [8.469, 3.402, 11.737], [13.586, 6.354, 12.587], [13.846, 2.153, 1.773], [2.351, 2.152, 6.721], [7.621, 7.406, 8.443], [12.24, 1.456, 5.658], [11.41, 9.393, 13.158], [1.415, 13.939, 0.804], [7.429, 9.715, 13.946], [6.804, 8.979, 2.876], [4.637, 0.348, 2.35], [6.846, 6.33, 12.014], [2.981, 6.268, 12.349], [0.78, 7.745, 6.86], [12.148, 12.131, 10.42], [12.735, 5.271, 6.268], [5.04, 6.944, 0.995], [3.367, 7.062, 4.107], [13.733, 10.884, 6.886], [11.545, 8.09, 4.923], [4.01, 3.353, 3.573], [2.26, 5.096, 9.325], [14.11, 10.429, 2.958], [7.285, 5.813, 4.031], [9.417, 4.007, 7.174], [10.764, 3.789, 14.541], [10.486, 4.054, 3.386], [5.229, 14.044, 6.188], [10.449, 10.528, 1.792], [9.758, 10.721, 7.306], [0.678, 9.08, 14.231], [8.983, 6.739, 0.67], [2.005, 12.593, 4.092], [0.039, 13.843, 4.428], [14.392, 14.179, 8.172], [0.675, 1.395, 12.318], [4.023, 3.196, 14.098], [1.409, 12.07, 11.729], [13.129, 12.706, 13.945], [7.342, 3.211, 1.178], [11.865, 1.179, 12.007], [2.84, 11.685, 8.085], [8.798, 9.713, 10.938], [11.689, 7.999, 8.635], [13.806, 3.048, 9.003], [4.81, 0.055, 13.186], [5.128, 4.952, 6.788], [7.303, 1.795, 4.623], [4.388, 10.501, 4.853], [8.971, 14.558, 7.23], [9.362, 12.756, 12.941]], "Te": [[10.918, 12.797, 4.936], [7.953, 9.484, 5.148], [5.214, 12.119, 12.064], [8.299, 0.284, 13.926], [4.659, 9.465, 10.731], [14.259, 4.163, 0.177], [2.612, 1.035, 10.674], [7.426, 12.957, 2.803], [10.541, 0.038, 1.857], [1.367, 5.74, 1.676], [10.345, 0.655, 9.271], [7.323, 1.115, 11.141], [14.401, 4.798, 4.293], [6.402, 12.938, 9.664], [4.065, 11.121, 0.774], [6.128, 2.382, 8.684]]}}, "run_times": ["melt and quench on a learned NEP in LAMMPS, and an anneal on PET-MAD-S 1.6, 6 runs (100 atoms): 915 to 983 s each on 4 vCPUs (AMD EPYC).", "r²SCAN+rVV10 relaxation in VASP, 6 runs (100 atoms): 454 to 2,380 s each on 16 vCPUs (AMD EPYC).", "r²SCAN response to a field in VASP, 4 runs (100 atoms): 1,493 to 2,316 s each on 16 vCPUs (AMD EPYC, Intel Xeon).", "r²SCAN+rVV10 force constants in VASP, 4 runs (100 atoms): 477 to 896 s each on 16 vCPUs (AMD EPYC, Intel Xeon).", "r²SCAN+rVV10 elastic constants in VASP, 6 runs (100 atoms): 663 to 1,082 s each on 16 vCPUs (AMD EPYC, Intel Xeon).", "HSE06 levels in VASP, 4 runs (100 atoms): 159 to 297 s each on 16 vCPUs (AMD EPYC, Intel Xeon).", "r²SCAN optical spectrum in VASP, 4 runs (100 atoms): 488 to 736 s each on 16 vCPUs (AMD EPYC, Intel Xeon)."]}